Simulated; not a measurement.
{"formula": "TaNi2Zn", "space_group": "P4/mmm", "property": "Bader charges", "method": {"name": "r²SCAN, with Bader's analysis of the density", "program": "our DFT code", "known_error": "In our tests on over 100 crystals, our DFT code's and VASP's mean charges of an element differed by 0.01 e in the median, and by about 0.3 e at most, in perchlorates, where our DFT code's match a calculation with all the electrons."}, "notes": ["A Bader charge is not an oxidation state: in a salt it's usually smaller, and in an alloy it also counts how the atoms share the space.", "Our own script averages the atoms' charges, and gives any maximum of the density on a bond between two like atoms of a non-metal or metalloid to those atoms.", "Electrons between the atoms, as in an electride, count as an atom's unless the density has a maximum there.", "The values leave out spin–orbit coupling."], "values": {"mean_charges_e": {"Ta": 0.89, "Ni": -0.54, "Zn": 0.18}, "mean_basin_volumes_Å3": {"Ta": 14.0, "Ni": 12.9, "Zn": 11.4}}, "structure": {"cell": {"a": 2.753, "c": 6.757}, "sites": [["Ta", "1a", 0, 0, 0], ["Ni", "2h", 0.5, 0.5, 0.271], ["Zn", "1b", 0, 0, 0.5]], "relaxed_in": "r²SCAN", "starting_structure": "a calculated one from the Alexandria database"}, "ground_state": {"method": "r²SCAN", "program": "our DFT code", "energy_above_hull_meV_per_atom": 53, "magnetic_order": "none"}, "notes_on_the_results": {"notes": ["The remaining notes are on the crystal's structure and ground state.", "Another structure of this formula, one built by analogy with a form of TaCo₂Zn, in space group Fm-3m, lies 29 meV per atom below the crystal."]}, "run_times": {"this_property": ["Our DFT code, r²SCAN single point with Bader charges (4 atoms, 4,046 k-points): 20 s on 4 vCPUs (AMD EPYC)."]}}